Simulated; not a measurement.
{"formula": "FeSiO3", "space_group": "Pbcm", "property": "the elastic constants, and the bulk, shear and Young's moduli", "method": {"name": "small strains, starting from the crystal as relaxed in PBE", "program": "our DFT code", "run_in": "PBE", "as_run": ["Our DFT code strained the relaxed crystal, in PBE."], "in_general": "The cell is strained slightly along each independent direction, its atoms are relaxed, and the elastic constants are read from the stresses, in the ground state's own method and magnetic order. The moduli are Hill's means for a dense polycrystal at 0 K. They say how a perfect crystal gives at first, and nothing of when it yields or breaks. Our DFT code, VASP or ABINIT gives the forces and stresses, and our own scripts fit the constants to them. Outside our DFT code they also relax the atoms, and they correct VASP's stress for its cutoff."}, "notes": ["Our DFT code strained the relaxed crystal, in PBE."], "caution": "Some of these results are doubtful; see the notes after them.", "values": {"bulk_modulus_in_GPa": null, "shear_modulus_in_GPa": null, "Young's_modulus_in_GPa": null}, "structure": {"cell": {"a": 10.024, "b": 8.986, "c": 5.449}, "sites": [["Fe", "8e", 0.2488, 0.0987, 0.0117], ["Si", "4d", 0.0475, 0.8378, 0.25], ["Si", "4d", 0.4441, 0.6591, 0.25], ["O", "4c", 0.5957, 0.25, 0], ["O", "4c", 0.9077, 0.25, 0], ["O", "4d", 0.1163, 0.3529, 0.25], ["O", "4d", 0.1252, 0.9977, 0.25], ["O", "4d", 0.3593, 0.5038, 0.25], ["O", "4d", 0.3934, 0.1326, 0.25]], "relaxed_in": "PBE", "starting_structure": "a measured one from the Crystallography Open Database"}, "notes_on_the_results": {"notes": ["Stiffness: a strain of about 1% moves atoms by up to 0.35 Å, too far for the stresses to be taken as linear in it, so there are no reliable elastic constants. The crystal is very soft along that motion, or unstable. Atoms of the site O3 move furthest, one of them roughly along [120], under the strain ε₃ = −1%, ε₆ = +1.5% (x along a and y in the plane of a and b).", "A linear fit to the stresses all the same gives, in GPa, C₁₁ = 147, C₁₂ = 64.0, C₁₃ = 54.5, C₂₂ = 105, C₂₃ = 74.2, C₃₃ = 216, C₄₄ = 30.6, C₅₅ = 5.5, C₆₆ = −42.3 (atoms relaxed under strains of about 1%, x along a and y in the plane of a and b). By those the crystal would be mechanically unstable. These numbers may be far off, and don't count as results."]}, "run_times": {"this_calculation": ["Our DFT code, PBE relaxation in a fixed cell for the elastic constants, 7 runs (80 atoms, 48 k-points, spin-polarised): from 2.8 min (1 step) to 45 min (10 steps) on 16 vCPUs, summing to 2.2 h."]}}